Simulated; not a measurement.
{"formula": "LaRhO3", "space_group": "Pnma", "property": "point defect", "of": {"defect": "Zr on La's site"}, "method": {"name": "r²SCAN supercell at one k-point, searched from several starting structures in PBEsol, relaxed in VASP, given its energies by single points in our DFT code, corrected for its size, and set against HSE06's band edges", "program": "VASP 6.6.1 for the supercells' structures, with our DFT code for their energies, our DFT code for the band edges and the permittivity, and pydefect 0.10.1 for the correction", "known_error": "Twenty donors' levels were 0.15 eV from measured ones on average, but the seven deeper than 0.1 eV were 0.4 off and the worst 1.4; formation energies were 0.5 eV off for Schottky and Frenkel pairs, nearly all in halides, and a like calculation of neutral oxygen vacancies was 0.8 eV off. All those tests but the oxygen vacancies' had VASP's energies for the supercells, and not our DFT code's. The cells weren't relaxed again in our DFT code, which would usually change the energies only slightly."}, "notes": ["Charges from +1 to −1 were calculated, in a supercell of 80 atoms whose images lie 11.0 Å apart. There, at one mean-value k-point, away from Γ, VASP relaxed ten defect structures with PBEsol, and then, with r²SCAN, the best at each charge that the defect held. A relaxation stops, often at its first step in the second functional, once it is predicted to gain under 4 meV more in the first or 8 meV in the second, and that gain is counted. One that runs out of steps may have up to 50 meV left. The size correction (after Kumagai and Oba) uses a static permittivity of 21 to 22 by axis.", "Only the nearest neighbours are listed, so longer bonds may be left out."], "caution": "Some of these results are doubtful; see the notes after them.", "values": {"host_band_gap_eV": 2.13, "stable_charges": [1, 0], "further_charges_may_be_stable": true, "transition_levels": [{"charges": "+1/0", "above_valence_band_eV": null, "below_conduction_band_eV": null}], "formation_energy_with_fermi_level_at_valence_band_top_eV": {"+1": -0.16, "0": null}, "formation_energy_with_fermi_level_in_mid_gap_eV": 0.91, "growth_for_these_energies": {"favours_the_defect": "most", "chemical_potentials_from_elements_at_0_K_eV": {"Zr": -8.25, "La": -7.48}, "in_equilibrium_with": ["elemental Rh", "solid Rh₂O₃ from the Materials Project", "solid ZrO₂ from the Materials Project"]}, "unpaired_electrons": {"+1": 0, "0": 1}}, "structure": {"cell": {"a": 5.751, "b": 7.904, "c": 5.516}, "sites": [["La", "4c", 0.0616, 0.25, 0.4843], ["Rh", "4a", 0, 0, 0], ["O", "4c", 0.4759, 0.25, 0.5966], ["O", "8d", 0.2004, 0.5493, 0.6951]], "relaxed_in": "r²SCAN", "starting_structure": "a measured one from the Crystallography Open Database"}, "ground_state": {"method": "r²SCAN", "program": "our DFT code", "energy_above_hull_meV_per_atom": 0, "magnetic_order": "none"}, "notes_on_the_results": {"notes": ["Aligned by the mean electrostatic potential, HSE06's valence-band top lies 1.00 eV below r²SCAN's, and its conduction-band bottom 0.32 eV above r²SCAN's, whose gap is 0.81 eV with the supercell's settings. Unless it is said below, a deep level stays put while those edges move, so its depth changes by that edge's shift.", "The formation energies and levels are from single points in our DFT code with r²SCAN, at the same k-point, on the structures that VASP relaxed: the perfect cell's and the defect's at a charge of +1, and also as the trapped electron distorts it. The elements' energies are our DFT code's too, as the chemical potentials are. The structures, the spins and the orbitals that decide which states count are VASP's. So are r²SCAN's own gap and band edges above.", "It isn't known whether the defect can turn negative.", "At a charge of +1, it has 8 O at 2.15 to 2.67 Å, where La had 8 O at 2.36 to 2.75 Å. At a charge of 0 the defect has the localised electron. 34% of its orbital is on one Rh, with 21% in all on two more Rh nearby. The first Rh's 6 bonds to O, of 2.03 to 2.11 Å, lengthen by between 0.00 and 0.09 Å.", "Where Zr has a partly filled d or f shell, its levels are less sure, since r²SCAN misplaces such a shell. At a charge of −1 the extra electrons spread widely from each of the search's usual starting structures that settled in PBEsol, whose conduction band lies too low. A DX centre isn't ruled out.", "These further numbers aren't settled. The distortion that traps the electron costs 0.26 eV, so that its light would peak at 1.77 eV.", "At a charge of 0 the electron is loosely trapped. In our tests such ones came out up to 1.1 eV deeper than in HSE06, so that charge's energy and levels aren't settled.", "These numbers aren't settled, and are only for information. With the Fermi level at the valence-band top, the formation energy came out at 1.88 eV at a charge of 0. A localised carrier's energy is from an orbital of the distorted cell without it, and moves with its band edge from r²SCAN to HSE06. Counted from the valence-band top, the runs put the level (+1/0) at 2.04 eV.", "O₂ is taken as no richer than at 1000 K and 1 bar, and all else is at 0 K. With the Fermi level less than 0.16 eV above the valence-band top its energy is below zero, so it would form until it had pushed the Fermi level back.", "The remaining notes are on the crystal's structure and ground state.", "Learned potentials relaxed some other structures of this formula and put them higher, and DFT didn't calculate them, so one may still be lower.", "In our tests on compounds of Rh, Ir, Pd, Pt or Au with oxygen or a halogen, so narrow a gap in r²SCAN was typically 45 to 65% narrower than HSE06's, which may itself be too wide."]}, "run_times": {"this_property": ["Our DFT code, r²SCAN single point, 4 runs: from 9 s (20 atoms, 36 k-points) to 69 s (80 atoms, 1 k-point) on 4 vCPUs, summing to 3.5 min.", "Our DFT code, HSE06 single point with band energies (20 atoms, 64 k-points, bands at 1 k-point): 3.4 min on 16 vCPUs (AMD EPYC).", "Our DFT code, r²SCAN single point with band energies, 2 runs (20 atoms, 90 k-points): 16 s (bands at 4 k-points) and 38 s (bands at 14 k-points) on 4 vCPUs.", "Our DFT code, r²SCAN DFPT Γ-point phonons, permittivity and Born charges with their ground state (20 atoms, 96 k-points, further k-points of its own for the field's response): 2.0 min on 16 vCPUs (AMD EPYC).", "pydefect, finite-size charge corrections, 19 runs: 2 to 5 s each on 4 vCPUs (AMD EPYC), summing to 52 s.", "Its runs, timed or not, include those on the perfect crystal, and any on an element, but not those behind its hull of competing phases."]}}